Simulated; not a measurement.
{"title": "Cl₂ breaking the Si–Si dimer bond of (*Si)₂(*SiCl)SiCl, on Si(100)-(2×1), with one Cl on each dimer atom (strained by -2%)", "sort": "cleavage of a dimer bond", "process": "chemical etching, by neutral molecules or atoms in a vacuum, with no ions, light or solvent", "equation": "(*Si)₂(*SiCl)SiCl + Cl₂(g) → (*Si)₂SiCl₂ + *SiCl₂", "notation": "A star marks an atom that is bound to the rest of the solid, a dot a dangling bond, and (g) one molecule or atom in the gas.", "surface": "Si(100)-(2×1), with one Cl on each dimer atom. The slab was compressed by 2% along both directions of its plane, and its held atoms kept their heights.", "molecules": ["Cl₂, chlorine"], "series": [{"series": "A molecule breaks one of a surface atom's bonds (the proton's relay: none; the surface: Si(100)-(2×1), with one Cl on each dimer atom; the site: 1; the bond: to *SiCl (a dimer bond); the atom's end groups: Cl; the atom's bonds to the solid: 3; the strain, in %: -2)", "what_changes": "the etchant", "here": "Cl₂"}, {"series": "A molecule breaks one of a surface atom's bonds (the etchant: Cl₂; the proton's relay: none; the surface: Si(100)-(2×1), with one Cl on each dimer atom; the site: 1; the atom's end groups: Cl; the atom's bonds to the solid: 3; the strain, in %: -2; the kind of bond: one to the solid)", "what_changes": "the bond", "here": "to *SiCl (a dimer bond)"}, {"series": "A molecule breaks one of a surface atom's bonds (the etchant: Cl₂; the proton's relay: none; the surface: Si(100)-(2×1), with one Cl on each dimer atom; the site: 1; the bond: to *SiCl (a dimer bond); the atom's end groups: Cl; the atom's bonds to the solid: 3)", "what_changes": "the strain, in %", "here": "-2"}, {"series": "A molecule breaks one of a surface atom's bonds (the etchant: X₂; the proton's relay: none; the surface: Si(100)-(2×1), with one X on each dimer atom; the site: 1; the bond: to *SiX (a dimer bond); the atom's end groups: X; the atom's bonds to the solid: 3; the strain, in %: -2)", "what_changes": "the halogen X", "here": "Cl"}], "method": {"slab": "The slab was cut from the bulk crystal, with 7 atomic layers and an H-capped back. The lowest 2 layers and their H are held. For this record DFT relaxed all but the 32 held atoms of the slab's 80 (Si₅₆H₁₆Cl₈), in a periodic cell of 10.65 by 10.65 Å at 90° (1.14 nm²) that is 27.5 Å high. The cell's sides and the held atoms' places were set beforehand, with our DFT code, another plane-wave PAW code.", "dft": "Plane-wave PAW DFT in VASP 6.6.1, with a cutoff of 500 eV, a 2×2 mesh of k-points shifted from Γ by 0.5 and 0.5 of a step, Gaussian smearing of 0.01 eV and a dipole correction. Each gas is one molecule in a box, at the same cutoff. The PAW datasets are VASP's Cl_h, H_GW and Si, whose projectors are applied in real space on slabs. Structures were converged on r²SCAN+rVV10's own forces, to 0.03 eV/Å unless a doubt says otherwise, by our optimiser, in which a learned potential only chooses the next point. Each energy is then a single point from a fresh start, with its total moment held at a whole number. Where a closed shell on a slab had orbitals that polarise easily, or a narrow gap, a start with opposed moments was tried too, and a triplet if that won, if the gap was narrow or, in r²SCAN+rVV10, if one atom had filled and empty levels close together. A molecule with a small gap was tried at other total moments. Other methods began from r²SCAN+rVV10's moments, and on a slab kept an open shell's total. The lowest state is given, and that search can miss a lower one. The values in HSE06-D3(BJ), rev-vdW-DF2 and RPBE are such single points on r²SCAN+rVV10's structures, and not those methods' own minima or saddles. RPBE has no dispersion term, so can put a state that dispersion binds, as it does a large adsorbed molecule, far too high. Short launches in RPBE start each run, seed its spins, and print the charges of r²SCAN+rVV10's orbitals, which they then hold still. Their energies and forces, of which VASP can warn, aren't used. HSE06's exact exchange is on VASP's coarser grid (PRECFOCK = Fast), which by an estimate puts about 1% of such cases off by 0.02 to 0.05 eV, or over 10% of a small value.", "search": "Paths were searched with the potential PET-MAD (PET-MAD-S 1.6, learned from r²SCAN without spin), with D3(BJ) added. From 1 choice of reacting atoms it relaxed 98 poses with the bonds half made, tried to climb from 8 of them to saddles, and drove the bonds from 10 other starts, and found 10 paths, repeats included. 2 of the lowest paths were then tried in DFT. A path, or another reaction altogether, may exist. Beside those counts, a second search from 22 new starts, with another learned potential, offered DFT no further path. Paths that begin after some other reaction were refused. Products with no other broken bond were also sought from every side of the bond. A further try sought open lines along which to lead the etchant to the bond, but none looked promising in PET-MAD, so DFT followed none.", "zero_point_terms": "They are harmonic, from the vibrations of 10 atoms at and around the reacting bonds, with all the others held. DFT's are from central differences of 0.03 Å, which soften the turning of an X–H, so that a free H₂'s or HF's reads up to about 200i cm⁻¹. "}, "known_errors": ["Where 17 saddles from the same search were set against experiments, mostly for small molecules on silicon and metals, r²SCAN+rVV10's energy from the gas was off by 0.38 eV on average (70% of their mean size), and too low in 16. Against seven measured activation energies of eliminations from silanes, halodisilanes and germanes in the gas, r²SCAN+rVV10 with zero-point terms was off by 0.18 eV on average (8%), and missed our mark on the changes between like reactions (0.28 eV off, or about 100% of their mean size). On those molecules ωB97M-V (7%) and CCSD(T) (5%) met our marks. The highest step of one atom's removal didn't predict the measured activation energies of eight whole etches of Si and SiO₂, and missed our mark. Three of those, all by halogens or their atoms, had a stage for which no path to a stable product was found, and the other five were off by 0.8 eV on average (about 80%). These checks, and any counts of repeated searches, are from calculations in our DFT code, another code. The quickest 26 of 28 steps that were searched afresh in both codes had the same sort of outcome, though in one a search found only a part of the path. Their r²SCAN+rVV10 barriers and other energies differed by a mean 0.018 eV (under 2%), and by at most 0.05 eV but for two reaction energies (0.13 and 0.28 eV), whose searches probably found different products. The other 2 weren't compared.", "In a random 44 steps with a whole barrier, a harder search from another seed moved that by a mean 0.04 eV (3%), and lowered no highest saddle by over 0.05 eV, but in two it found only a barrier 0.3 or 0.5 eV (5 or 48%) higher. Of eight with a partial or stray path, it lowered one by 1.05 eV (75% of those barriers' mean). Of 11 with no barrier, it gave a saddle in one. ", "Energies are electronic ones, extrapolated to no smearing, with no zero-point, thermal or entropy terms and no spin–orbit coupling. They hold for this slab and coverage, and the slab's size wasn't varied for this case."], "doubts": ["In this step both of the molecule's halves form new bonds. A step in which one atom is taken and the rest escapes as a radical wasn't searched, and may be easier."], "reacting_bonds": {"mechanism_searched": "The reacting Si atom gains Cl, and the Si atom from which it parts gains Cl.", "where_the_product's_search_began": "directly", "bonds_to_form": ["Si49–Cl81", "Si52–Cl82"], "bonds_to_break": ["Cl81–Cl82", "Si49–Si52"]}, "outcome": "No path for this step was found, so the barrier is unknown. The search ended thus: “The etchant had already reacted where the path began.” The product is the lowest that a separate search with the potential found, relaxed by DFT. But a freer search for the etchant's first reaction there, which has a record of its own, did find a path on which this bond parts.", "values": [{"quantity": "barrier", "definition": "No path was found.", "eV": null}, {"quantity": "adsorption energy", "definition": "The energy of the adsorbed complex less that of the reactants apart. It's negative where the gas binds, before it reacts. Only places near the reacting sites were searched.", "eV": {"r²SCAN+rVV10": -0.19, "HSE06-D3(BJ)": -0.2, "rev-vdW-DF2": -0.18, "RPBE": 0.11}, "agreement": "The slab's 3 methods with dispersion agree on the sign, and span 0.02 eV, or 11% of r²SCAN+rVV10's value. RPBE, without dispersion, has the opposite sign to r²SCAN+rVV10.", "zero_point_term_to_add_eV": {"r²SCAN+rVV10": 0.01}}, {"quantity": "reaction energy", "definition": "The energy of the surface after the step less that of the reactants apart. It's negative where the step releases energy.", "eV": {"r²SCAN+rVV10": -1.29, "HSE06-D3(BJ)": -1.2, "rev-vdW-DF2": -1.2, "RPBE": 0.4}, "agreement": "The slab's 3 methods with dispersion agree on the sign, and span 0.09 eV, or 7% of r²SCAN+rVV10's value. RPBE, without dispersion, has the opposite sign to r²SCAN+rVV10.", "zero_point_term_to_add_eV": {"r²SCAN+rVV10": 0.05}}], "states": {"about": "All of these are r²SCAN+rVV10's, unless a key names another method. An atom's number is its place in the cell, and a bonded neighbour is any atom within about 1.3 times the sum of the covalent radii, which at a saddle can be a mere contact. Energies count from the surface before the step, with any arriving gas far away. A slab's gap and edges are those of the whole thin slab at its k-points, surface states and underside included, so they aren't the material's own. Those points omit Γ, so they can overstate even the slab's gap, and serve only to compare states. Where a molecule has no bound empty level, its LUMO is a state of its box. The dipole is the whole cell's, and is positive where its positive end is on top. Bader's charges are left out where their basins were doubtful, and on a slab with covalent bonds between like atoms, where their signs can mislead. Hirshfeld's are on another scale, and are usually several times smaller. ", "in_order": [{"state": "the surface before the step", "is": "a minimum", "lengths_Å": {"Si49–Si52": 2.4}, "bonded_neighbours_Å": {"Si49": "Cl73 2.05, Si48 2.33, Si41 2.33, Si52 2.40", "Si52": "Cl76 2.05, Si43 2.33, Si44 2.33, Si49 2.40"}, "hirshfeld_charges_e": {"Si49": 0.1, "Si52": 0.1}, "gap_eV": {"r²SCAN+rVV10": 1.44, "HSE06-D3(BJ)": 1.89}, "band_edges_from_the_vacuum_eV": {"r²SCAN+rVV10": {"highest_filled": -6.03, "lowest_empty": -4.59}, "HSE06-D3(BJ)": {"highest_filled": -6.31, "lowest_empty": -4.42}}, "dipole_e_Å": -0.63}, {"state": "the arriving gas", "is": "a molecule of Cl₂", "lengths_Å": {"Cl81–Cl82": 1.99}, "bonded_neighbours_Å": {"Cl81": "Cl82 1.99", "Cl82": "Cl81 1.99"}, "hirshfeld_charges_e": {"Cl81": 0.0, "Cl82": 0.0}, "homo_lumo_gap_eV": {"r²SCAN+rVV10": 3.5, "HSE06-D3(BJ)": 4.8}}, {"state": "the adsorbed complex", "is": "a minimum off the path, the lowest that was found with the gas whole, which may lie at another site", "energy_eV": -0.19, "lengths_Å": {"Cl81–Cl82": 1.99, "Cl81–Cl74": 3.57, "Cl81–Cl73": 3.63}, "bonded_neighbours_Å": {"Cl73": "Si49 2.05", "Cl74": "Si50 2.06", "Cl81": "Cl82 1.99", "Cl82": "Cl81 1.99"}, "hirshfeld_charges_e": {"Cl73": -0.08, "Cl74": -0.09, "Cl81": 0.0, "Cl82": 0.0}, "gap_eV": {"r²SCAN+rVV10": 1.44, "HSE06-D3(BJ)": 1.89}, "dipole_e_Å": -0.65}, {"state": "the surface after the step", "is": "a minimum", "energy_eV": -1.29, "lengths_Å": {"Si49–Cl81": 2.11, "Si52–Cl82": 2.11, "Cl81–Cl82": 2.92, "Si49–Si52": 3.61}, "bonded_neighbours_Å": {"Si49": "Cl73 2.04, Cl81 2.11, Si41 2.32, Si48 2.39", "Si52": "Cl76 2.04, Cl82 2.11, Si43 2.32, Si44 2.39", "Cl81": "Si49 2.11", "Cl82": "Si52 2.11"}, "hirshfeld_charges_e": {"Si49": 0.18, "Si52": 0.18, "Cl81": -0.05, "Cl82": -0.05}, "gap_eV": {"r²SCAN+rVV10": 1.43, "HSE06-D3(BJ)": 1.89}, "band_edges_from_the_vacuum_eV": {"r²SCAN+rVV10": {"highest_filled": -5.99, "lowest_empty": -4.56}, "HSE06-D3(BJ)": {"highest_filled": -6.32, "lowest_empty": -4.43}}, "dipole_e_Å": -0.59}]}, "structures": {"about": "Positions in Å of the reacting groups and the atoms that hold them, with the vacuum along +z. The minima and saddles are r²SCAN+rVV10's. The slab is periodic in its plane, so two bonded atoms may be printed a cell apart.", "the surface before the step": "Si41 4.05 6.60 13.80; Si43 3.94 1.38 13.80; Si44 6.60 4.05 13.80; Si48 1.39 3.94 13.80; Si49 3.15 4.85 15.03; Si52 4.84 3.14 15.04; Cl73 2.64 5.35 16.96; Cl76 5.35 2.64 16.96", "the surface after the step": "Si41 4.00 6.83 13.76; Si43 3.99 1.16 13.76; Si44 6.43 4.09 13.88; Si48 1.56 3.90 13.88; Si49 2.87 5.41 15.20; Si52 5.13 2.59 15.20; Cl73 1.35 5.83 16.48; Cl76 6.65 2.17 16.48; Cl81 4.47 5.38 16.58; Cl82 3.53 2.61 16.58"}, "run_times": ["search for the step's paths with the learned potential PET-MAD and D3(BJ), 2 runs (82 atoms): 1,395 to 2,851 s each on 16 vCPUs (AMD EPYC).", "starts for a second search with the learned potential PET-MAD and D3(BJ), 2 runs (82 atoms): 228 to 278 s each on 8 vCPUs (AMD EPYC, Intel Xeon).", "searches for saddles and their ends with a learned potential, and not DFT, 2 runs (82 atoms): 62 to 238 s each on one shared H100.", "search for the lowest product with the learned potential PET-MAD and D3(BJ) (82 atoms): 190 s on 16 vCPUs (AMD EPYC).", "single points of a molecule or a capped cluster in HSE06-D3(BJ), ωB97M-V, r²SCAN+rVV10, in a triple-zeta basis, in PySCF, 4 runs (23 to 25 atoms): 245 to 563 s each on 16 vCPUs (AMD EPYC).", "single points of a molecule or a capped cluster in HSE06-D3(BJ), ωB97M-V, r²SCAN+rVV10, in a triple-zeta basis, in PySCF (2 atoms): 11 s on 8 vCPUs (Intel Xeon).", "search for open lines to the bond with the learned potential PET-MAD and D3(BJ) (82 atoms): 382 s on 16 vCPUs (AMD EPYC).", "search for an intact product with the learned potential PET-MAD and D3(BJ) (82 atoms): 334 s on 16 vCPUs (AMD EPYC)."]}